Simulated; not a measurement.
{"material": "amorphous SiO₂/largely crystalline HfO₂ with an oxide layer of 75% Th and 25% Mo", "family": "dipole layers between amorphous silica and largely crystalline hafnia", "design": {"dopant": "Mo", "codopant": "Th", "share": 75}, "added_cations_1e14_per_cm2": {"Mo": 1.81, "Th": 5.44}, "method": "Learned potentials made this structure. NEP89 quenched the two films, and PET-MAD relaxed them, and then, with every mass set to 25 u, melted the middle of the stack at 5000 K, held it at 3200 K for 4.5 ps, cooled it to 1400 K in 9 ps and then to 100 K, and relaxed it. r²SCAN at 500 eV (PAW, Γ point, dipole correction) then relaxed it for up to 12 steps, towards 0.12 eV/Å. Atoms tagged 0 stayed where the potentials put them, and those tagged 2 moved as one body. The undoped stacks' and crystalline oxides' values were calculated beforehand in the DFT code, with the same PAW files. A threshold shift is the vacuum step of a blank, which is the same stack with a layer of HfO₂, less this stack's.", "check_against_measurements": "This method missed its check: for six elements, differences between mean shifts were 0.32 V off, where 0.25 was allowed and predicting no change gives 0.44. That supports a large change's direction, and not its size. The other quantities are unchecked. No measured shift was compared for Mo. No measured shift was compared for Th.", "limits": "There is no silicon channel, gate metal or fixed charge, and the layer was put at the interface by hand. The potentials have no explicit long-range electrostatics. PET-MAD's energies favour large dipoles more than r²SCAN's do, so it probably exaggerates differences between layers. The slab's free faces can set its gap. The melt's height is fixed by an assumed volume for each oxide, which the added thickness mostly repeats.", "note": "This is one small glass. Its step scatters from glass to glass by 0.6 to 1.2 V, depending on the layer, so only the mean of many is a prediction. A state's shares are as the DFT code divides it among the atoms, and another division would give other shares.", "zero_of_the_shifts": "The blank only adds HfO₂ to HfO₂, which should shift nothing, yet its vacuum step lies 0.26 ± 0.05 V from that of the stack with no layer, for an unknown cause. So the zero of these shifts is unsure by about that much, and those from the blank were mostly more negative than the measured ones.", "threshold_shift_of_all_cells_V": {"mean": -0.302, "standard_error": 0.068, "cells": 125, "mean_from_the_stack_with_no_layer": -0.033}, "r2SCAN": {"vacuum_step_hafnia_less_silica_eV": -1.246, "slab_gap_eV": 2.435, "highest_filled_state_shares": {"O": 0.93, "Si": 0.01, "Hf": 0.01, "Th": 0.05, "Mo": 0.0}, "lowest_empty_state_shares": {"O": 0.4, "Si": 0.0, "Hf": 0.05, "Th": 0.03, "Mo": 0.52}, "threshold_shift_V": -0.15, "largest_force_left_eV_per_angstrom": 0.103, "dopants": {"Mo": {"effective_coordination_number": 4.11, "oxygen_bond_angstrom": 1.789, "share_of_its_oxygens_on_Si": 0.0, "share_of_its_oxygens_on_Hf": 0.56}, "Th": {"effective_coordination_number": 6.18, "oxygen_bond_angstrom": 2.362, "share_of_its_oxygens_on_Si": 0.23, "share_of_its_oxygens_on_Hf": 0.58}}, "Si_O_Si_bridges": 45, "oxygens_on_one_Si": 6, "O_O_bonds": 0}, "structure_from_the_learned_potentials": {"cell_angstrom": [10.5, 10.5, 30.0], "elements": "O O Si O Si O O O O O Si Si O O O O O O O Si O O Si O O O O O Si O O O O Si O Si O Si O O Si O O O Si O O O Si O Si Si Si Si Si O O O O O O O O O Si Si Si Si O Si O Si O O O Hf O O O O O O O Hf Hf O O O O O Hf Hf O O O O O O Hf Hf O O Hf O Hf O O Hf Hf O Hf Hf O O Hf O Hf O O Hf O O O O O O Hf O Hf O O Hf O O O Hf O Hf Hf O O Hf Hf O O O Th Th O O O O O Th O O O Mo Th Th O Th O O O O O O Mo O", "tags": "11101100100001111100010011001010101110101001101101000000001100000111111121221212111222211121221111211111122112211222122221212222112211121122211211111111111111111111111111", "positions_angstrom": [[1.489, 1.738, 13.036], [10.229, 4.618, 9.47], [1.224, 0.676, 9.199], [2.556, 7.418, 8.666], [2.439, 1.983, 11.792], [8.331, 6.82, 14.989], [2.048, 0.667, 7.839], [3.734, 3.728, 5.905], [1.289, 9.639, 9.769], [0.396, 8.59, 7.621], [4.088, 7.032, 8.315], [5.14, 9.681, 6.786], [4.251, 5.845, 7.228], [8.741, 5.966, 11.172], [9.66, 5.26, 18.573], [7.771, 3.786, 12.343], [0.243, 7.242, 9.885], [3.418, 6.037, 11.642], [7.866, 5.01, 7.516], [4.957, 4.532, 6.59], [5.914, 10.472, 7.988], [8.267, 10.47, 9.148], [1.022, 4.642, 8.479], [4.654, 8.32, 7.525], [8.926, 2.031, 10.687], [6.599, 9.092, 10.36], [7.579, 8.41, 7.817], [7.849, 2.363, 8.255], [8.262, 8.356, 14.437], [9.134, 9.117, 5.744], [10.332, 1.316, 8.685], [1.551, 3.405, 7.567], [7.148, 4.274, 9.869], [1.189, 8.236, 8.969], [5.792, 10.189, 12.848], [10.231, 5.862, 10.562], [2.817, 3.562, 11.698], [7.139, 3.821, 8.335], [7.22, 1.277, 16.153], [9.204, 5.132, 5.373], [2.34, 4.962, 11.132], [6.347, 9.361, 5.711], [3.873, 10.435, 6.113], [2.264, 4.945, 9.497], [6.378, 8.92, 11.986], [7.524, 7.031, 5.63], [5.09, 7.941, 12.056], [1.799, 1.608, 10.355], [2.306, 0.413, 6.255], [3.875, 1.227, 11.896], [7.704, 5.474, 5.968], [7.001, 9.549, 8.811], [0.225, 5.644, 5.761], [2.143, 3.384, 6.025], [7.676, 8.526, 6.191], [5.615, 3.677, 7.806], [6.231, 4.824, 5.561], [2.024, 1.841, 5.522], [4.944, 6.714, 9.639], [8.376, 1.529, 13.301], [0.423, 7.21, 5.305], [0.58, 5.734, 7.354], [1.295, 9.807, 5.589], [1.266, 4.502, 5.196], [0.193, 8.676, 6.029], [4.876, 6.573, 11.256], [7.46, 4.968, 11.268], [8.822, 1.457, 9.179], [6.11, 5.665, 11.761], [7.93, 2.181, 11.923], [6.429, 1.755, 11.441], [5.34, 1.248, 12.534], [9.179, 6.942, 22.969], [7.277, 9.198, 15.461], [7.429, 9.695, 24.743], [5.682, 8.406, 24.363], [9.124, 10.115, 19.215], [2.184, 4.422, 22.78], [5.514, 9.792, 18.287], [3.933, 2.012, 24.802], [9.191, 7.09, 20.053], [4.1, 8.57, 20.176], [6.904, 6.379, 18.005], [9.186, 3.163, 24.367], [0.431, 0.578, 23.269], [5.687, 4.414, 22.783], [0.435, 2.012, 24.796], [3.868, 1.354, 16.572], [0.826, 8.471, 20.313], [3.459, 3.117, 20.18], [9.18, 8.407, 24.362], [9.033, 8.897, 20.734], [3.926, 9.696, 24.737], [7.43, 7.254, 24.79], [4.371, 6.678, 17.973], [3.925, 0.408, 21.231], [1.901, 5.616, 18.966], [7.007, 8.627, 20.571], [7.431, 5.823, 23.263], [8.548, 6.225, 16.897], [7.359, 5.678, 21.221], [1.867, 8.088, 17.69], [5.658, 10.27, 20.285], [10.403, 3.248, 19.985], [2.126, 9.95, 20.678], [3.928, 7.256, 24.789], [3.931, 4.452, 24.735], [2.28, 4.669, 20.602], [9.164, 4.923, 20.56], [0.427, 9.698, 24.734], [3.93, 5.825, 23.263], [10.216, 3.412, 17.699], [9.759, 7.774, 17.353], [7.435, 2.01, 24.804], [3.932, 0.578, 23.275], [0.433, 4.453, 24.731], [5.806, 3.244, 20.68], [5.685, 9.665, 22.785], [2.182, 6.945, 22.965], [5.686, 3.16, 24.37], [2.184, 1.692, 22.981], [9.966, 2.226, 15.861], [5.681, 6.939, 22.973], [9.699, 9.088, 14.719], [2.179, 9.668, 22.779], [9.183, 4.417, 22.78], [2.184, 3.164, 24.365], [5.684, 1.689, 22.988], [3.75, 8.739, 18.088], [3.906, 5.714, 21.152], [9.182, 1.693, 22.983], [7.433, 0.575, 23.276], [0.47, 5.596, 21.193], [7.821, 3.161, 20.6], [1.222, 6.763, 14.104], [2.18, 8.408, 24.359], [2.762, 0.074, 18.848], [3.391, 2.013, 18.41], [0.43, 5.827, 23.258], [7.436, 4.451, 24.738], [9.175, 9.668, 22.783], [0.504, 7.041, 18.865], [9.173, 1.569, 20.224], [0.432, 7.257, 24.785], [7.654, 8.428, 12.88], [5.486, 1.699, 19.507], [7.844, 3.018, 14.903], [9.035, 10.472, 16.79], [0.733, 10.461, 16.457], [2.105, 4.025, 14.615], [9.046, 1.893, 18.272], [0.856, 5.404, 11.666], [9.813, 4.397, 13.931], [5.744, 6.846, 20.203], [3.996, 8.745, 16.137], [5.481, 1.913, 14.0], [7.503, 0.567, 21.134], [5.301, 5.205, 17.458], [1.533, 8.643, 15.455], [5.319, 0.002, 15.514], [0.403, 0.544, 21.101], [1.77, 1.674, 15.251], [0.323, 5.274, 16.356], [4.182, 3.854, 17.514], [1.626, 2.641, 17.66], [2.69, 10.275, 14.573], [5.798, 4.574, 19.267], [5.956, 5.021, 15.865], [0.739, 5.123, 14.619], [8.458, 4.207, 16.664]]}, "structure_after_r2SCAN": {"cell_angstrom": [10.5, 10.5, 30.0], "elements": "O O Si O Si O O O O O Si Si O O O O O O O Si O O Si O O O O O Si O O O O Si O Si O Si O O Si O O O Si O O O Si O Si Si Si Si Si O O O O O O O O O Si Si Si Si O Si O Si O O O Hf O O O O O O O Hf Hf O O O O O Hf Hf O O O O O O Hf Hf O O Hf O Hf O O Hf Hf O Hf Hf O O Hf O Hf O O Hf O O O O O O Hf O Hf O O Hf O O O Hf O Hf Hf O O Hf Hf O O O Th Th O O O O O Th O O O Mo Th Th O Th O O O O O O Mo O", "tags": "11101100100001111100010011001010101110101001101101000000001100000111111121221212111222211121221111211111122112211222122221212222112211121122211211111111111111111111111111", "positions_angstrom": [[1.346, 1.861, 12.914], [10.221, 4.607, 9.457], [1.201, 0.676, 9.181], [2.556, 7.418, 8.666], [2.378, 2.029, 11.727], [8.173, 6.904, 14.896], [2.048, 0.667, 7.839], [3.734, 3.728, 5.905], [1.283, 9.646, 9.766], [0.396, 8.59, 7.621], [4.088, 7.032, 8.315], [5.14, 9.681, 6.786], [4.251, 5.845, 7.228], [8.726, 5.965, 11.155], [9.435, 5.434, 18.475], [7.683, 3.781, 12.295], [0.246, 7.233, 9.881], [3.382, 6.071, 11.645], [7.866, 5.01, 7.516], [4.957, 4.532, 6.59], [5.914, 10.472, 7.988], [8.255, 10.463, 9.184], [1.022, 4.642, 8.479], [4.654, 8.32, 7.525], [8.902, 2.032, 10.688], [6.529, 9.087, 10.323], [7.579, 8.41, 7.817], [7.849, 2.363, 8.255], [8.126, 8.443, 14.373], [9.134, 9.117, 5.744], [10.303, 1.288, 8.651], [1.551, 3.405, 7.567], [7.111, 4.305, 9.853], [1.189, 8.236, 8.969], [5.699, 10.237, 12.787], [10.216, 5.853, 10.546], [2.858, 3.581, 11.659], [7.139, 3.821, 8.335], [7.054, 1.361, 16.079], [9.204, 5.132, 5.373], [2.329, 4.976, 11.128], [6.347, 9.361, 5.711], [3.873, 10.435, 6.113], [2.254, 4.963, 9.494], [6.291, 8.967, 11.943], [7.524, 7.031, 5.63], [5.012, 7.981, 12.041], [1.761, 1.677, 10.278], [2.306, 0.413, 6.255], [3.78, 1.213, 11.837], [7.704, 5.474, 5.968], [7.001, 9.549, 8.811], [0.225, 5.644, 5.761], [2.143, 3.384, 6.025], [7.676, 8.526, 6.191], [5.615, 3.677, 7.806], [6.231, 4.824, 5.561], [2.024, 1.841, 5.522], [4.933, 6.711, 9.641], [8.253, 1.546, 13.288], [0.423, 7.21, 5.305], [0.58, 5.734, 7.354], [1.295, 9.807, 5.589], [1.266, 4.502, 5.196], [0.193, 8.676, 6.029], [4.842, 6.598, 11.258], [7.426, 4.995, 11.25], [8.81, 1.451, 9.184], [6.095, 5.717, 11.766], [7.857, 2.178, 11.888], [6.364, 1.762, 11.358], [5.254, 1.286, 12.45], [8.933, 7.099, 22.863], [7.126, 9.274, 15.391], [7.183, 9.851, 24.637], [5.436, 8.562, 24.257], [8.9, 10.261, 19.114], [1.938, 4.579, 22.673], [5.263, 9.971, 18.182], [3.687, 2.169, 24.696], [8.945, 7.253, 19.976], [3.874, 8.73, 20.058], [6.651, 6.564, 17.904], [8.94, 3.32, 24.261], [0.185, 0.735, 23.162], [5.441, 4.57, 22.676], [0.189, 2.169, 24.69], [3.67, 1.519, 16.462], [0.596, 8.648, 20.195], [3.215, 3.28, 20.068], [8.934, 8.563, 24.255], [8.786, 9.06, 20.634], [3.68, 9.853, 24.631], [7.184, 7.411, 24.684], [4.124, 6.855, 17.878], [3.681, 0.571, 21.123], [1.65, 5.766, 18.864], [6.764, 8.809, 20.454], [7.185, 5.98, 23.157], [8.299, 6.36, 16.825], [7.091, 5.82, 21.11], [1.623, 8.226, 17.562], [5.418, 10.453, 20.169], [10.166, 3.422, 19.878], [1.87, 10.138, 20.568], [3.682, 7.413, 24.683], [3.685, 4.608, 24.629], [2.039, 4.829, 20.492], [8.924, 5.098, 20.451], [0.181, 9.854, 24.628], [3.684, 5.982, 23.157], [10.013, 3.573, 17.614], [9.47, 7.932, 17.297], [7.189, 2.167, 24.698], [3.686, 0.735, 23.169], [0.187, 4.61, 24.624], [5.568, 3.451, 20.57], [5.439, 9.821, 22.678], [1.936, 7.101, 22.859], [5.44, 3.317, 24.264], [1.938, 1.849, 22.875], [9.792, 2.369, 15.779], [5.435, 7.095, 22.867], [9.558, 9.176, 14.639], [1.933, 9.825, 22.673], [8.937, 4.574, 22.674], [1.938, 3.321, 24.259], [5.438, 1.846, 22.882], [3.475, 8.906, 17.993], [3.686, 5.86, 21.042], [8.936, 1.849, 22.877], [7.187, 0.732, 23.17], [0.23, 5.76, 21.096], [7.583, 3.332, 20.478], [1.004, 6.897, 13.966], [1.934, 8.565, 24.252], [2.51, 0.248, 18.746], [3.181, 2.186, 18.288], [0.184, 5.984, 23.151], [7.19, 4.607, 24.632], [8.929, 9.824, 22.676], [0.267, 7.216, 18.753], [8.931, 1.742, 20.112], [0.186, 7.414, 24.679], [7.579, 8.494, 12.808], [5.27, 1.886, 19.427], [7.701, 3.116, 14.835], [8.89, 10.572, 16.719], [0.576, 10.584, 16.308], [1.907, 4.179, 14.5], [8.859, 2.032, 18.169], [0.831, 5.378, 11.659], [9.607, 4.504, 13.873], [5.504, 7.027, 20.077], [3.779, 8.908, 16.055], [5.37, 1.993, 13.894], [7.273, 0.734, 21.03], [5.05, 5.377, 17.332], [1.406, 8.791, 15.275], [5.172, 0.127, 15.478], [0.161, 0.726, 21.002], [1.584, 1.836, 15.142], [0.15, 5.424, 16.264], [3.923, 4.03, 17.373], [1.422, 2.804, 17.564], [2.531, 10.448, 14.438], [5.553, 4.742, 19.12], [5.754, 5.187, 15.762], [0.531, 5.269, 14.523], [8.258, 4.342, 16.596]]}, "run_times": ["melt and quench of 2 cells with the learned potential PET-MAD, 64 runs (170 atoms): 2,316 to 6,025 s each on 4 vCPUs (AMD EPYC, Intel Xeon).", "r²SCAN relaxation, 127 runs (170 atoms): 137 to 1,621 s each on 16 vCPUs (AMD EPYC, Intel Xeon).", "HSE06 single point, 4 runs (170 atoms): 528 to 2,302 s each on 16 vCPUs (AMD EPYC, Intel Xeon)."]}